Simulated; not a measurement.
{"formula": "V3SBr7", "space_group": "Cm", "property": "electric field gradients and quadrupole couplings", "method": {"name": "r²SCAN+U+rVV10 (U = 1 eV on V)", "program": "dft", "known_error": "In our tests on 74 crystals, none a known magnet or with a U, 83 quadrupole couplings lay typically 10% from the measured ones, but small ones can be far off, and in four salts with nearly degenerate d orbitals Fe's Mössbauer splittings were mostly 1.6 to 3 times too large."}, "notes": ["The gradients are for atoms at rest. Vzz is the tensor's principal value of largest size. A coupling is the size of eQVzz/h, for the isotope's tabulated quadrupole moment Q (Stone, IAEA, INDC(NDS)-0833, 2021). A site's number counts its element's sites in the structure's order.", "The gradients are those of the magnetic state, whose order, uneven filling of the orbitals or slight distortion can give a site a gradient or an asymmetry that the structure's symmetry forbids. Where it makes a site's atoms differ, the largest is given. An NQR line leaves out the hyperfine field of that order, which would split it.", "The remaining notes are on the crystal's structure and ground state.", "In our tests on five chlorides and bromides, the gap in r²SCAN with a U was up to 1.5 eV too narrow.", "r²SCAN+U+rVV10 can choose the wrong magnetic order, or give one to a crystal that really has none.", "With a U, an order of the d orbitals can distort a crystal far more than it really does."], "caution": "Some of these results are doubtful; see the notes after them.", "values": {"sites": {"V1": {"Vzz_1e21_V_per_m2": -8.97, "asymmetry": 0.02, "isotope": "51V", "quadrupole_coupling_size_MHz": 11.3, "highest_NQR_line_MHz": 2.42}, "V2": {"Vzz_1e21_V_per_m2": 6.24, "asymmetry": 0.86, "isotope": "51V", "quadrupole_coupling_size_MHz": 7.85, "highest_NQR_line_MHz": 1.55}, "S": {"Vzz_1e21_V_per_m2": -1.09, "asymmetry": 0.43, "isotope": "33S", "quadrupole_coupling_size_MHz": 1.83, "highest_NQR_line_MHz": 0.941}, "Br1": {"Vzz_1e21_V_per_m2": -25.8, "asymmetry": 0.04, "Vzz_axis": "at 87° to its shortest bond (to V)", "isotope": "79Br", "quadrupole_coupling_size_MHz": 193, "highest_NQR_line_MHz": 96.4}, "Br2": {"Vzz_1e21_V_per_m2": -25.7, "asymmetry": 0.3, "Vzz_axis": "at 86° to its shortest bond (to V)", "isotope": "79Br", "quadrupole_coupling_size_MHz": 192, "highest_NQR_line_MHz": 97.5}, "Br3": {"Vzz_1e21_V_per_m2": -3.02, "asymmetry": 0.6, "Vzz_axis": "at 41° to its shortest bond (to V)", "isotope": "79Br", "quadrupole_coupling_size_MHz": 22.5, "highest_NQR_line_MHz": 11.9}, "Br4": {"Vzz_1e21_V_per_m2": -21.3, "asymmetry": 0.19, "Vzz_axis": "at 88° to its shortest bond (to V)", "isotope": "79Br", "quadrupole_coupling_size_MHz": 159, "highest_NQR_line_MHz": 80.2}, "Br5": {"Vzz_1e21_V_per_m2": -21.0, "asymmetry": 0.5, "Vzz_axis": "at 88° to its shortest bond (to V)", "isotope": "79Br", "quadrupole_coupling_size_MHz": 157, "highest_NQR_line_MHz": 81.6}}}, "structure": {"cell": {"a": 12.836, "b": 7.232, "c": 6.035, "beta": 90.45}, "sites": [["V", "2a", 0, 0, 0], ["V", "4b", 0.2437, 0.2354, 0.9947], ["S", "2a", 0.1618, 0, 0.7916], ["Br", "2a", 0.3262, 0, 0.2542], ["Br", "2a", 0.665, 0, 0.7679], ["Br", "2a", 0.8287, 0, 0.2455], ["Br", "4b", 0.0811, 0.2443, 0.2443], ["Br", "4b", 0.4122, 0.2524, 0.7685]], "relaxed_in": "r²SCAN+U+rVV10 (U = 1 eV on V)", "starting_structure": "a calculated one, made by putting other elements into a structure from the Materials Project or the Crystallography Open Database and relaxing it with the learned potential PET-OMat"}, "ground_state": {"method": "r²SCAN+U+rVV10", "program": "dft", "energy_above_hull_meV_per_atom": 28, "magnetic_order": "ferromagnetic", "kind_of_order_is_decided_in_this_method": false}, "notes_on_the_results": {"notes": ["By Löwdin's projections, Br1's p orbital along the axis of Vzz holds 1.92 electrons, and the two across it 1.72 each on average; Br2's p orbital along the axis of Vzz holds 1.93 electrons, and the two across it 1.73 each on average; Br4's p orbital along the axis of Vzz holds 1.90 electrons, and the two across it 1.74 each on average. These counts move charge from anions to cations, so they compare only between sites with like neighbours, and to about 0.03 electron. In our tests such counts followed large changes of a gradient, but not always those of about 10%.", "Where the asymmetry is near 1, Vzz's sign and axis say little.", "The remaining notes are on the crystal's structure and ground state.", "The crystal's relaxation began in space group P3m1 with 11 atoms in the primitive cell, and didn't keep that symmetry.", "The magnetic order is undecided, since an order that lay near or below parallel spins in rougher runs has no final run on this structure.", "The electrons with a U may settle in several states, and this is the lowest that a search found in this cell."]}, "run_times": {"this_property": ["r²SCAN+U+rVV10 single point with electric field gradients (22 atoms, 72 k-points, spin-polarised): 2.1 min on 16 vCPUs (Intel Xeon).", "r²SCAN+U+rVV10 single point (22 atoms, 72 k-points, spin-polarised): 1.9 min on 16 vCPUs (Intel Xeon).", "Together these used 63 vCPU-minutes."]}}